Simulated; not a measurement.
{"property": "energy of a planar fault", "host": "InAs", "host_structure": "wurtzite", "fault": "prismatic stacking fault on (1 1 -2 0), with a shift of 1/2[1 -1 0 1]", "series": ["The prismatic stacking fault on (1 1 -2 0), with a shift of 1/2[1 -1 0 1] in wurtzite crystals", "Planar faults in wurtzite InAs"], "definition": "The energy is the excess over the perfect crystal, for each unit of the fault's area.", "method": "r²SCAN, with plane waves and PAW, in a periodic cell of 56 atoms with no vacuum, and one fault in its 30 Å. The learned potential PET-MAD relaxed 4 shaken starts, and 4 in cells doubled in the plane. r²SCAN relaxed the ideal structure, the potential's lowest and a shake of the best, with the atoms and the cell's third vector free. No atom was added or removed. The plane waves faded out smoothly about a cutoff of 390 eV, with Gaussian smearing of 0.01 eV, and energies are taken to zero width. It was relaxed on 4×4×2 (generalised) k-points, and its energy is on 7×6×1 (generalised). The DFT code's search for lower electronic states ran on each final structure, and included magnetic ones. HSE06, PBEsol and LDA repeated it as single points on r²SCAN's structures, at 300, 300 and 300 eV. The structures were scaled by 0.996 for PBEsol and 0.986 for LDA, which brings the pure host to that functional's own volume. HSE06 took the coarser mesh, and its energies add r²SCAN's change from that to the finer one. TASK gave band edges alone. There is no spin–orbit coupling, and no vibration or temperature. Neighbours are listed out to 3.22 Å, or to 1.22 times the nearest one's distance if that is more.", "known_errors": "Boundaries of this sort haven't been checked against measurements. Cells half as long again moved 14 faults' energies by 1.2 mJ/m² (0.5%) on average, and at most by 9 (2.5%). A search with about three times the starts changed none of 19 boundaries drawn at random.", "doubts": ["Some of these results are doubtful; see the notes after them."], "fault_energy_mJ_per_m2": {"r2SCAN": 344, "HSE06": 331, "PBEsol": 312, "LDA": 345}, "agreement": "The methods agree on the sign. They span 33, or 10% of their mean size.", "band_edges": {"about": "These are one-electron levels of the repeated cell, with no exciton. Each shift is from the perfect crystal's edge, aligned by the atoms' potentials midway between faults, and a narrowing over the gap means that the bands overlap. r²SCAN looked for the edges at the crystal's valleys and along lines of the plane's zone, and the other functionals took its best k-points, which are in the cell's first two reciprocal vectors. A share is a level's within 4 Å of a fault's middle, where 29% of the atoms lie. A level that the fault binds weakly or repels depends on the faults' spacing. A shift away from the gap comes from the repetition, and a lone fault has none. Against 12 measured falls of an exciton's energy at stacking faults, HSE06's narrowing had a median error of 23% (0.03 eV). It was within 15% for six of seven faults in 4H-SiC and 78% too large for the (4,1) fault, and 31 to 52% too small in GaN, ZnO and GaAs. Other boundaries' levels weren't checked. Cells half as long again moved five narrowings by 0.02 eV (14%) on average, and more than doubled 3C-SiC's, which is polar.", "HSE06": {"perfect_gap_eV": 0.385, "narrowing_eV": 0.023, "last_filled_level": {"shift_eV": 0.041, "share_near_a_fault": 0.46, "k_in_the_plane": [0.0, 0.0]}, "first_empty_level": {"shift_eV": 0.018, "share_near_a_fault": 0.28, "k_in_the_plane": [0.0, 0.0]}}, "r2SCAN": {"perfect_gap_eV": 0.139, "narrowing_eV": 0.028, "last_filled_level": {"shift_eV": 0.042, "share_near_a_fault": 0.46, "k_in_the_plane": [0.0, 0.0]}, "first_empty_level": {"shift_eV": 0.014, "share_near_a_fault": 0.27, "k_in_the_plane": [0.0, 0.0]}}, "TASK": {"perfect_gap_eV": 0.739, "narrowing_eV": 0.038, "last_filled_level": {"shift_eV": 0.055, "share_near_a_fault": 0.5, "k_in_the_plane": [0.0, 0.0]}, "first_empty_level": {"shift_eV": 0.017, "share_near_a_fault": 0.27, "k_in_the_plane": [0.0, 0.0]}}, "agreement_on_the_narrowing": "The methods agree on the sign. They span 0.015, or 51% of their mean size."}, "at_the_fault_r2SCAN": {"energy_for_each_cell_of_the_plane_meV": 1135.9, "area_of_that_cell_ang2": 52.89, "on_the_coarser_mesh_mJ_per_m2": 348, "expansion_along_the_normal_ang": 0.29, "nearest_inequivalent_atoms": [{"element": "In", "height_ang": -3.43, "neighbours_ang": "1 As at 2.621, 1 As at 2.626, 1 As at 2.638, 1 As at 2.651", "bader_charge_e": 0.86}, {"element": "In", "height_ang": -1.37, "neighbours_ang": "1 As at 2.624, 1 As at 2.652, 1 As at 2.666, 1 As at 2.696", "bader_charge_e": 0.84}, {"element": "As", "height_ang": -1.27, "neighbours_ang": "1 In at 2.621, 1 In at 2.652, 1 In at 2.666, 1 In at 2.696", "bader_charge_e": -0.86}, {"element": "As", "height_ang": 1.16, "neighbours_ang": "1 In at 2.621, 1 In at 2.652, 1 In at 2.666, 1 In at 2.696", "bader_charge_e": -0.86}, {"element": "In", "height_ang": 1.27, "neighbours_ang": "1 As at 2.624, 1 As at 2.652, 1 As at 2.666, 1 As at 2.696", "bader_charge_e": 0.84}, {"element": "In", "height_ang": 3.32, "neighbours_ang": "1 As at 2.621, 1 As at 2.626, 1 As at 2.638, 1 As at 2.651", "bader_charge_e": 0.86}, {"element": "As", "height_ang": 3.35, "neighbours_ang": "2 In at 2.625, 1 In at 2.638, 1 In at 2.643", "bader_charge_e": -0.84}, {"element": "As", "height_ang": 5.47, "neighbours_ang": "2 In at 2.640, 2 In at 2.651", "bader_charge_e": -0.85}, {"element": "In", "height_ang": 5.49, "neighbours_ang": "1 As at 2.638, 2 As at 2.643, 1 As at 2.650", "bader_charge_e": 0.85}]}, "starts_on_the_coarser_mesh_r2SCAN": [{"start": "the ideal structure", "atoms": 56, "energy_mJ_per_m2": 348, "sideways_move_from_the_ideal_ang": 0.0, "ended": "as the one given"}, {"start": "the potential's lowest", "atoms": 56, "energy_mJ_per_m2": 348, "sideways_move_from_the_ideal_ang": 0.0}, {"start": "a shake of the best", "atoms": 56, "energy_mJ_per_m2": 348, "sideways_move_from_the_ideal_ang": 0.0}], "perfect_crystal_r2SCAN": {"space_group": "P6_3mc (186)", "unstrained_cell_to_which_the_indices_refer": {"a_ang": 4.311, "b_ang": 4.311, "c_ang": 7.084, "alpha": 90.0, "beta": 90.0, "gamma": 120.0}, "bulk_modulus_at_fixed_shape_and_sites_GPa": 57, "unstrained_gap_eV": 0.14, "atoms": [{"element": "In", "neighbours_ang": "3 As at 2.643, 1 As at 2.652", "bader_charge_e": 0.86}, {"element": "As", "neighbours_ang": "3 In at 2.643, 1 In at 2.652", "bader_charge_e": -0.86}]}, "structure_r2SCAN": {"space_group": "Iba2 (45)", "cell_ang": [[7.085, 0.0, 0.0], [0.0, 7.466, 0.0], [-3.542, -3.733, 30.464]], "atoms_ang": ["In -0.010 1.241 0.969", "In 3.532 6.225 0.969", "As 4.422 1.247 0.971", "As 0.880 6.219 0.971", "In -0.010 4.974 3.126", "In 3.532 2.492 3.126", "As 4.422 4.981 3.125", "As 0.880 2.485 3.125", "In -0.011 1.238 5.279", "In 3.531 6.228 5.279", "As 4.422 1.250 5.283", "As 0.879 6.216 5.283", "In -0.011 4.968 7.439", "In 3.532 2.498 7.439", "As 4.421 4.987 7.436", "As 0.879 2.479 7.436", "In -0.014 1.216 9.580", "In 3.528 6.251 9.580", "As 4.421 1.267 9.601", "As 0.879 6.199 9.601", "In -0.017 4.934 11.751", "In 3.525 2.532 11.751", "As 4.430 4.998 11.725", "As 0.888 2.468 11.725", "In -0.007 1.142 13.804", "In 3.535 -1.142 13.804", "As 4.437 1.365 13.913", "As 0.895 -1.365 13.913", "In 3.535 1.142 16.445", "In -0.007 -1.142 16.445", "As 0.895 1.365 16.336", "As 4.437 -1.365 16.336", "In 3.525 4.934 18.498", "In -0.017 2.532 18.498", "As 0.888 4.998 18.524", "As 4.430 2.468 18.524", "In 3.528 1.216 20.669", "In -0.014 -1.216 20.669", "As 0.879 1.267 20.648", "As 4.421 -1.267 20.648", "In 3.532 -2.498 22.810", "In -0.011 2.498 22.810", "As 0.879 -2.479 22.813", "As 4.421 2.479 22.813", "In 3.531 1.238 24.970", "In -0.011 -1.238 24.970", "As 0.879 1.250 24.966", "As -2.663 -1.250 24.966", "In 3.532 -2.492 27.123", "In -0.010 2.492 27.123", "As 0.880 -2.485 27.124", "As -2.662 2.485 27.124", "In 3.532 1.241 29.280", "In -0.010 -1.241 29.280", "As 0.880 1.247 29.278", "As -2.662 -1.247 29.278"]}, "notes_on_the_results": {"doubts": ["In HSE06 the DFT code warned of gap_may_close. That is a numerical caution on a cell with little or no gap, and not a finding."]}, "run_times": ["r²SCAN relaxation of the perfect crystal, in the DFT code (4 atoms): 15 s on 8 vCPUs (AMD EPYC).", "a search of a boundary's structures on the learned potential PET-MAD (56 atoms): 94 s on 16 vCPUs (AMD EPYC).", "r²SCAN relaxation of a fault, with single points of it and of the perfect crystal, in the DFT code (56 atoms): 1,892 s on 16 vCPUs (AMD EPYC 9755).", "HSE06 single points on r²SCAN's structures, in the DFT code (56 atoms): 2,411 s on 16 vCPUs (AMD EPYC 9755).", "PBEsol search for the perfect crystal's volume, in the DFT code (4 atoms): 21 s on 8 vCPUs (Intel Xeon).", "PBEsol single points on r²SCAN's structures, in the DFT code (56 atoms): 253 s on 16 vCPUs (AMD EPYC 9755).", "LDA search for the perfect crystal's volume, in the DFT code (4 atoms): 19 s on 8 vCPUs (Intel Xeon).", "LDA single points on r²SCAN's structures, in the DFT code (56 atoms): 239 s on 16 vCPUs (AMD EPYC 9755).", "TASK single points on r²SCAN's structures, in the DFT code (56 atoms): 550 s on 16 vCPUs (AMD EPYC 9755)."]}